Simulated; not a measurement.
{"formula": "CaCrF6", "space_group": "R-3", "property": "magnetic ground state among collinear orders", "method": {"name": "r²SCAN+U (U = 1 eV on Cr)", "program": "dft", "known_error": "On oxides and halides with a U in our tests, it told rightly whether a magnet has a net moment or is an antiferromagnet in 158 of 184, missed measured ordered moments by 0.3 μB on average, and gave an order to 10 of 11 that really have none."}, "notes": ["The moments are spins alone, and a site's is that within a sphere whose radius is about 0.4 of its atom's shortest bond.", "In our tests on five chlorides and bromides, the gap in r²SCAN with a U was up to 1.5 eV too narrow. We have tested no fluoride, whose gap may be several eV too narrow."], "caution": "Some of these results are doubtful; see the notes after them.", "structure": {"cell": {"a": 5.271, "c": 14.246}, "sites": [["Ca", "3a", 0, 0, 0], ["Cr", "3b", 0, 0, 0.5], ["F", "18f", -0.0187, 0.2721, 0.4255]], "relaxed_in": "r²SCAN+U (U = 1 eV on Cr)", "starting_structure": "a measured one from the Crystallography Open Database"}, "values": {"magnetic_order": "ferromagnetic", "kind_of_order_is_decided_in_this_method": false, "net_moment_μB_per_formula_unit": 2.0, "magnetisation_T": 0.2, "site_moments_μB": {"Cr": 1.64}, "list_of_orders": [{"order": "parallel spins", "energy_meV_per_magnetic_atom": 0}, {"order": "spins opposed in 2/3 of the Cr–Cr pairs at 5.27 Å and 1/3 at 5.64 Å", "energy_meV_per_magnetic_atom": 0.4}, {"order": "spins opposed in none of the Cr–Cr pairs at 5.27 Å and all at 5.64 Å", "energy_meV_per_magnetic_atom": 0.5}, {"order": "spins opposed in 2/3 of the Cr–Cr pairs at 5.27 Å and 2/3 at 5.64 Å", "energy_meV_per_magnetic_atom": 0.6}]}, "ground_state": {"method": "r²SCAN+U", "program": "dft", "energy_above_hull_meV_per_atom": 0}, "notes_on_the_results": {"notes": ["By their coarse meshes of k-points, the list's energies can be several meV off.", "The lowest orders that were compared lie within 1 meV per magnetic atom of each other, so in this method the crystal would order only below about 10 K, if at all, unless other pairs of spins couple more strongly.", "The magnetic order is undecided, since the lowest states are too close to rank with confidence. One of them has opposed spins and no net moment, and the values are for another.", "This is the lowest state found from five collinear starts. The list's distances and energies, per Cr, are from rougher runs with fewer k-points, on the structure relaxed from parallel spins. With the full k-points, and relaxed only where that promised a gain, the best other state lies 0.4 meV per Cr higher. The gap depends on the order: in r²SCAN+U and on the same k-points, another state, with opposed spins and no net moment, has a gap that is 0.10 eV wider. The list leaves out the state without moments, which lies at +2081.", "The electrons with a U may settle in several states, and this is the lowest that a search found in this cell."]}}